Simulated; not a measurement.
{"formula": "YbAg2", "space_group": "I4/mmm", "property": "electric field gradients and quadrupole couplings", "method": {"name": "r²SCAN", "program": "dft", "known_error": "In our tests on 74 crystals, none a known magnet or with a U, 83 quadrupole couplings lay typically 10% from the measured ones, but small ones can be far off, and in four salts with nearly degenerate d orbitals Fe's Mössbauer splittings were mostly 1.6 to 3 times too large."}, "notes": ["The gradients are for atoms at rest. Vzz is the tensor's principal value of largest size.", "Spin–orbit coupling is left out, which can move the gradients at and beside Yb. In our tests it moved some heavy elements' by next to nothing, and Bi's in Bi₂Se₃ by over half.", "The gradients are those of the magnetic state, whose order, uneven filling of the orbitals or slight distortion can give a site a gradient or an asymmetry that the structure's symmetry forbids. Where it makes a site's atoms differ, the largest is given.", "The remaining notes are on the crystal's structure and ground state.", "A real form can lie above another if it is made at high pressure or temperature. DFT can also misrank two forms, as r²SCAN puts rutile above anatase, and hcp Co above bcc.", "r²SCAN binds trivalent Yb too weakly, by about 0.6 eV for each Yb atom beyond its usual error, and divalent YbCl₂ by 0.4, in our tests against measurement. It also puts Yb's filled 4f levels too high, which narrows the gap of a compound of divalent Yb or closes it."], "caution": "Some of these results are doubtful; see the notes after them.", "values": {"sites": {"Yb": {"Vzz_1e21_V_per_m2": null}, "Ag": {"Vzz_1e21_V_per_m2": -1.15, "asymmetry": 0.08, "Vzz_axis": "along c (towards a neighbouring Yb)"}}}, "structure": {"cell": {"a": 3.674, "c": 9.452}, "sites": [["Yb", "2a", 0, 0, 0], ["Ag", "4e", 0, 0, 0.3247]], "relaxed_in": "r²SCAN", "starting_structure": "a calculated one from the Materials Project"}, "ground_state": {"method": "r²SCAN", "program": "dft", "energy_above_hull_meV_per_atom": 34, "magnetic_order": "antiferromagnetic", "kind_of_order_is_decided_in_this_method": false}, "notes_on_the_results": {"notes": ["In 10²¹ V/m², Vzz comes out as +2.5 (asymmetry 0.85) at Yb. That isn't given as a value, since the f shell may be partly filled, and this calculation can't be relied on for which of its orbitals are filled.", "By Löwdin's projections, Ag's d orbitals hold 9.79 electrons, and dxy + dx²−y² − (dxz + dyz)/2 − dz² is +0.01, with z along the axis of Vzz. These counts move charge from anions to cations, so they compare only between sites with like neighbours, and to about 0.03 electron. A positive imbalance makes Vzz more positive, but uneven p orbitals, which aren't counted, often outweigh it.", "Where the asymmetry is near 1, Vzz's sign and axis say little.", "The remaining notes are on the crystal's structure and ground state.", "The crystal lies 34 meV per atom above another structure of this formula, one from the Materials Project in space group Imma.", "The magnetic order is undecided, since the lowest states are too close to rank with confidence. DFT often gives a metal weak moments that the real one lacks, so this one's may not be real.", "Spin–orbit coupling takes the ground state's density of states at the Fermi level from 1.09 to 1.88 per eV per atom. So large a change may come from a sharp peak, and is then unreliable."]}, "run_times": {"this_property": ["r²SCAN single point with electric field gradients, 2 runs (6 atoms, spin-polarised): 62 s (1,584 k-points) and 1.7 min (3,168 k-points) on 16 vCPUs (AMD EPYC).", "r²SCAN single point (6 atoms, 1,944 k-points, spin-polarised): 91 s on 16 vCPUs (AMD EPYC).", "Together these used 69 vCPU-minutes."]}}